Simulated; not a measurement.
{"property": "core-level binding energies and their shifts (XPS)", "surface": "bare W(110)", "species": "What this step leaves on the surface.", "step": "Further dissociation, on bare W(110): first SiH₄ dissociates at its bond to H; and in this step the fragment gives H to the face", "equation": "SiH₃* → SiH₂* + H*", "notation": "A star marks what is bound to the surface.", "molecules": ["SiH₄, silane"], "structure_from": "r²SCAN+rVV10 in our DFT code relaxed it, after a search with a learned potential. Nothing here shows that the step occurs, and the product may have lower forms.", "series": ["Core levels after a step on several surfaces: first SiH₄ dissociates at its bond to H; and in this step the fragment gives H to the face, changing the surface", "Core levels after a step on bare W(110): SiH₄ loses one H after another, the first as it arrives from the gas, changing the number of ligands already lost"], "slab": "The slab was cut from the bulk crystal, with 4 atomic layers. The lowest 2 are held at the bulk's places. Here its cell has 64 W, Si and 4 H in all, on 1.13 nm², which makes 0.88 of the added species per nm².", "definition": "A binding energy is the energy that takes one electron out of that atom's core shell, with the other electrons relaxed and the nuclei held, as in the main line of an X-ray photoelectron spectrum (XPS). It counts from the Fermi level. For a shift from a gas, the clean face's work function is added. A shift is this line less the other, so that a positive one is a higher binding energy. Its initial-state part is the change in the depth of the shell's Kohn–Sham level without a hole, and its final-state part is the rest, which is negative where the hole is better screened. Satellites, multiplets and vibrations are left out.", "method": "Plane-wave PAW DFT in VASP 6.6.1, in r²SCAN, RPBE and PBEsol, all on that one structure, with a cutoff of 450 eV, real-space projectors, Gaussian smearing of 0.15 eV, a Γ-centred 3×3 mesh, and the Coulomb kernel cut off across the vacuum. The PAW files are W_sv_GW, Si_GW and H. Each energy is the difference of two self-consistent total energies, with and without the hole (ΔSCF). The hole is spherical and has no spin, and the rest of the core is frozen. The runs have no spin. The electron goes to the Fermi level. Our own classical correction, for a charge and its mirror image with the calculated dipole, takes out the repulsion of the hole's periodic images. Charges are Bader's, from critic2, and count the hole's own. They're only a rough guide to a shift, since a hole makes its atom's basin swell, and the border between two atoms of one element moves easily. So a species' gain of Bader electrons overstates what the hole draws from the slab, most of all where its atom is bonded to the surface. A bond here is a distance within about 0.4 Å of the sum of two covalent radii. For H that is 0.3 Å, but one of the species' that bridges to the surface stays bonded until it's about a fifth further off than in the free molecule.", "scale": "The calculation gives only differences, so each functional is made to match one measured line of each element, which no shift depends on: Si 2p3/2 at 107.1 eV in SiH4 gas (our estimate from the 107.3 eV that Ozaki et al., 2016 give for Si 2p, which we take for the doublet's centre); W 4f7/2 at 31.4 eV from the Fermi level in tungsten (as given by the X-Ray Data Booklet).", "known_errors": "Our lab check was on faces of metals, clean and with atoms or small molecules. r²SCAN missed 19 measured shifts of the substrate's own top atoms by 0.07 eV on average, or 20% of their mean size (RPBE by 0.06 eV and PBEsol by 0.06 eV), and by 0.1 at most, and had the right sign in 15 of the 15 of 0.2 eV or more. It missed 34 binding energies by 0.20 eV on average, or 0.05% (RPBE by 0.26 eV and PBEsol by 0.27 eV), and by 0.7 at most. In a change of those from one species or surface to another it missed by 0.29 eV, or 23% of the changes' mean size. That met our own marks. It had no case like this one, with such a species on this sort of substrate, so these values' errors may be larger. On the molecules by which we chose the PAW files, r²SCAN's shifts differed on average from those of all-electron PySCF, whose whole core relaxes, by 0.18 eV for Si (7%; 6 molecules; 0.11 eV in the final-state part alone) and 0.07 eV for W (1%; 4 molecules; 0.03 eV in the final-state part alone). In tests on Al, Cu or Ru, a line moved by 0.02 eV on average and 0.07 at most with the holes twice as far apart, at the same coverage (6 holes, in PBEsol); by 0.01 eV on average and 0.02 at most with a finer k-mesh (6 holes, in PBEsol); by 0.04 eV on average and 0.14 at most with a cutoff of 600 eV and exact projectors (6 holes, in r²SCAN). At the top of a tall species the holes' distance moved one by 0.11 eV. No thicker slab of a metal was tested. No shift of a surface species from a free molecule was checked against measurements, and such a one also has the error of the face's vacuum level. The lines are for this coverage, and include the field of the species in the other cells. In three PBEsol tests outside metals, a quarter of the coverage moved a line by 0.14 to 0.37 eV, or 14 to 27% of the species' change to the vacuum level. A line also depends on its structure: bonds 0.02 Å shorter moved one molecule's Hf 4f by 0.22 eV.", "substrate": {"about": "Its own lines are of a hole in a supercell of 64 atoms of the bulk crystal, at the slab's calculated lattice. The scales' crystals have lattices of their own, so even a pure metal's line can differ a little from the one that sets its scale.", "binding_energy_eV": {"W 4f7/2": {"r²SCAN": 31.39, "RPBE": 31.39, "PBEsol": 31.39}}, "clean_face's_work_function_eV": {"r²SCAN": 4.92, "RPBE": 4.68, "PBEsol": 4.92}, "work_function_with_the_species_in_r²SCAN_eV": 4.73}, "lines": [{"line": "Si 2p3/2", "atom": "Si1", "which_is": "Si in SiH2, bonded to 2 H, and to 4 W of the surface", "atoms_like_it_with_itself": 1, "bond_lengths_ang": {"H": [1.48, 1.74], "surface W": [2.47, 2.47, 2.71, 3.05]}, "height_over_the_clean_face's_outermost_heavy_atom_ang": 1.9, "binding_energy_eV": {"r²SCAN": 99.24, "RPBE": 99.31, "PBEsol": 99.4}, "shifts": [{"from": "free SiH4's Si bonded to 4 H", "eV": {"r²SCAN": -2.95, "RPBE": -3.11, "PBEsol": -2.78}, "initial-state_part_in_r²SCAN_eV": 1.0, "final-state_part_in_r²SCAN_eV": -3.95}], "in_r²SCAN": {"bader_charge_without_and_with_the_hole_e": [0.73, -0.13], "species'_gain_of_bader_electrons_with_the_hole": 1.26, "correction_for_the_hole's_images_already_included_eV": 0.0}}, {"line": "W 4f7/2", "atom": "W2", "which_is": "surface W bonded to H and 10 W, and to Si of the species", "atoms_like_it_with_itself": 3, "bond_lengths_ang": {"H": [1.99], "W": "2.72 to 3.25", "species Si": [2.47]}, "height_over_the_clean_face's_outermost_heavy_atom_ang": 0.0, "binding_energy_eV": {"r²SCAN": 31.17, "RPBE": 31.17, "PBEsol": 31.17}, "shifts": [{"from": "the substrate's own line", "eV": {"r²SCAN": -0.22, "RPBE": -0.22, "PBEsol": -0.23}, "initial-state_part_in_r²SCAN_eV": -0.11, "final-state_part_in_r²SCAN_eV": -0.11}], "in_r²SCAN": {"bader_charge_without_and_with_the_hole_e": [0.14, -0.49], "range_of_the_like_atoms'_initial-state_shifts_from_this_one_eV": [-0.18, 0.19], "correction_for_the_hole's_images_already_included_eV": 0.0}}, {"line": "W 4f7/2", "atom": "W3", "which_is": "surface W bonded to H and 10 W", "atoms_like_it_with_itself": 4, "bond_lengths_ang": {"H": [1.89], "W": "2.68 to 3.17"}, "height_over_the_clean_face's_outermost_heavy_atom_ang": 0.0, "binding_energy_eV": {"r²SCAN": 31.17, "RPBE": 31.17, "PBEsol": 31.17}, "shifts": [{"from": "the substrate's own line", "eV": {"r²SCAN": -0.22, "RPBE": -0.22, "PBEsol": -0.22}, "initial-state_part_in_r²SCAN_eV": -0.09, "final-state_part_in_r²SCAN_eV": -0.13}], "in_r²SCAN": {"bader_charge_without_and_with_the_hole_e": [0.12, -0.47], "range_of_the_like_atoms'_initial-state_shifts_from_this_one_eV": [0.0, 0.12], "correction_for_the_hole's_images_already_included_eV": 0.0}}, {"line": "W 4f7/2", "atom": "W4", "which_is": "surface W bonded to 10 W, and to Si of the species", "atoms_like_it_with_itself": 1, "bond_lengths_ang": {"W": "2.69 to 3.20", "species Si": [3.05]}, "height_over_the_clean_face's_outermost_heavy_atom_ang": 0.0, "binding_energy_eV": {"r²SCAN": 31.23, "RPBE": 31.23, "PBEsol": 31.24}, "shifts": [{"from": "the substrate's own line", "eV": {"r²SCAN": -0.16, "RPBE": -0.16, "PBEsol": -0.15}, "initial-state_part_in_r²SCAN_eV": 0.02, "final-state_part_in_r²SCAN_eV": -0.18}], "in_r²SCAN": {"bader_charge_without_and_with_the_hole_e": [0.07, -0.51], "correction_for_the_hole's_images_already_included_eV": 0.0}}], "agreement_of_the_functionals": {"shifts_whose_sign_they_agree_on": 4, "shifts_whose_sign_they_disagree_on": 0, "their_mean_span": "0.09 eV, or 10% of the shifts' mean size"}, "clean_face's_top_atoms'_binding_energies_in_r²SCAN_eV": ["W bonded to 10 W, 0.0 Å deep: 31.16", "W bonded to 14 W, 2.2 Å deep: 31.40"], "structure": {"about": "In Å, with z along the outward normal. The atoms with lines are numbered, and the rest of the species and the slab's nearest atoms follow.", "cell_ang": [[10.951, 0.0, 0.0], [-3.65, 10.325, 0.0], [0.0, 0.0, 21.0]], "atoms": ["Si1 0.00 0.00 0.00", "W2 0.78 1.44 -1.84", "W3 4.42 -1.20 -1.87", "W4 -1.97 1.41 -1.85", "H -1.36 -1.09 -0.06", "H -0.06 0.06 1.48", "W -1.08 -1.22 -1.85", "H 3.18 -0.33 -0.75", "H 1.12 3.10 -0.78", "W 3.49 -2.47 -4.05", "W -1.06 2.68 -4.04", "W 5.33 0.09 -4.06", "W 1.66 -1.18 -1.79", "W -4.68 1.37 -1.89", "W 7.13 -1.20 -1.89", "W -2.87 3.97 -1.89", "W 1.69 2.70 -4.07", "W -2.87 0.09 -4.05", "W 5.31 -3.77 -1.90", "W -0.17 4.00 -1.88", "W 3.53 1.38 -1.87", "W -0.14 0.10 -4.07", "W 2.60 3.95 -1.89", "W 6.24 -2.48 -4.05", "W 2.59 0.10 -4.04", "W -3.79 2.67 -4.05", "W 2.58 -3.76 -1.89", "W -0.14 -3.78 -1.90"]}, "run_times": ["the ground state of a slab in VASP, in PBEsol and then RPBE and then r²SCAN (69 atoms): 4,235 s on 16 vCPUs (AMD EPYC).", "a core hole of a slab in VASP, in PBEsol and then RPBE and then r²SCAN, 4 runs (69 atoms): 5,912 to 16,890 s each on 16 vCPUs (AMD EPYC)."]}